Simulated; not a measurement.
{"formula": "SeF", "space_group": "P1", "property": "relaxed structure and formation energy", "method": {"name": "r²SCAN+rVV10", "program": "dft", "known_error": "On crystals of molecules or chains in our tests, it missed measured formation enthalpies by 0.07 eV per atom and volumes by 3% on average; but in 131 F-rich crystals, r²SCAN+rVV10, mostly without a U, made every volume smaller than the measured one, by 6% on average. Its competing phases and elements may have used any of our builds. Put on one zero, their energies agreed within 0.13 meV per atom in nine of ten, but about one magnetic run in fifty ended in another state."}, "notes": ["The hull is built from a list of measured and predicted phases of these elements, in the same method. Most of those were relaxed by a learned potential and then loosely by DFT, which in a few left the potential's cell as it was.", "A label such as Se1 counts that element's sites, in the structure's order.", "The formation energy is relative to trigonal Se and F₂ molecules.", "The gap of a halide in r²SCAN+rVV10 is typically 25 to 35% too narrow, by our tests."], "values": {"formation_energy_eV_per_atom": -1.051, "energy_above_hull_meV_per_atom": 96, "cohesive_energy_eV_per_atom": 2.84, "band_gap_eV": 1.42, "gap_is_direct": false, "least_direct_gap_eV": 1.69, "density_g_per_cm3": 4.38, "volume_Å3_per_atom": 18.55, "magnetic_order": "none", "dimensions_of_bonding": 1, "is_polar": true, "nearest_neighbours_Å": {"Se–F": 1.82, "Se–Se": 2.27}, "neighbours": {"Se1": "4 F (1 at 1.82, 2 at 1.86 and 1 at 1.91 Å) and 1 Se at 2.53 Å", "Se2": "3 Se (1 at 2.40, 1 at 2.43 and 1 at 2.53 Å)", "Se3 and Se4": "2 Se at 2.27 to 2.43 Å (95 to 112° apart)", "F1, F2, F3 and F4": "1 Se at 1.82 to 1.91 Å"}, "lowest_mixture_of_other_formulas": [{"formula": "SeF4", "space_group": "P2_12_12_1", "share_of_atoms": 0.625, "formation_energy_eV_per_atom": -1.834, "structure_is_from": "the Materials Project"}, {"formula": "Se", "share_of_atoms": 0.375}], "energy_above_that_mixture_meV_per_atom": 96}, "structure": {"cell": {"a": 4.844, "b": 5.75, "c": 5.786, "alpha": 74.22, "beta": 86.77, "gamma": 73.21}, "sites": [["Se", "1a", 0, 0, 0], ["Se", "1a", 0.0685, 0.4179, 0.7613], ["Se", "1a", 0.4053, 0.3695, 0.4462], ["Se", "1a", 0.6375, 0.6387, 0.509], ["F", "1a", 0.1156, 0.1047, 0.2473], ["F", "1a", 0.3809, 0.8671, 0.9501], ["F", "1a", 0.6311, 0.2337, 0.015], ["F", "1a", 0.92, 0.9617, 0.7045]], "relaxed_in": "r²SCAN+rVV10", "before_relaxation": {"source": "a calculated one from the Alexandria database", "space_group": "P1", "cell": {"a": 4.97, "b": 5.988, "c": 6.007, "alpha": 74.32, "beta": 87.13, "gamma": 77.54}, "sites": [["Se", "1a", 0, 0, 0], ["Se", "1a", 0.1112, 0.3915, 0.7461], ["Se", "1a", 0.4388, 0.3394, 0.4432], ["Se", "1a", 0.6918, 0.5928, 0.5114], ["F", "1a", 0.1289, 0.1082, 0.2371], ["F", "1a", 0.3602, 0.8552, 0.958], ["F", "1a", 0.6575, 0.226, 0.0094], ["F", "1a", 0.9067, 0.9401, 0.7249]]}}, "notes_on_the_results": {"notes": ["DFT reaches this structure both by itself and after a learned potential has taken the relaxation's first steps. No distortion of lower symmetry was looked for, except any that an order of spins or orbitals brings, so the crystal may be unstable against one.", "The strongest bonds, judged by their lengths, form chains, and the shortest contact between those is F–F at 2.75 Å.", "Another structure of this formula, one from Alexandria in space group P1 too but with its atoms arranged differently, lies 63 meV per atom below the crystal. That structure has a formation energy of −1.113 eV per atom and 20.4 Å³ per atom, and is listed with 8 atoms in its primitive cell. On its own mesh of k-points, that structure's gap is 2.0 eV in r²SCAN+rVV10.", "No moments survive from a start with parallel spins.", "The band gap is indirect, from the zone-boundary point k = (0.5, 0.5, 0) to the zone-boundary point k = (0, 0, 0.5). The least direct gap lies at the zone-boundary point k = (0.5, 0.5, 0.5). Here k is in the reciprocal axes of the conventional cell."]}, "run_times": {"relaxation_and_ground_state": ["The learned potential PET-MAD, first guess at the structure, which DFT may not use (8 atoms): 11 s on 4 vCPUs (AMD EPYC).", "r²SCAN+rVV10 single point, 2 runs (8 atoms, 60 k-points, spin-polarised): 22 to 34 s each on 4 vCPUs (Intel Xeon).", "r²SCAN+rVV10 relaxation, 2 runs (8 atoms): 17 s (60 k-points, 14 steps) and 40 s (280 k-points, 6 steps) on 16 vCPUs (Intel Xeon).", "r²SCAN+rVV10 relaxation, 2 runs (8 atoms, 36 k-points): 19 s (7 steps) and 20 s (9 steps) on 4 vCPUs (Intel Xeon).", "r²SCAN+rVV10 single point with band energies (8 atoms, 72 k-points, bands at 216 k-points): 13 s on 16 vCPUs (Intel Xeon).", "r²SCAN+rVV10 single point with band energies, 2 runs (8 atoms, 72 k-points): 19 s (bands at 15 k-points) and 26 s (bands at 51 k-points) on 4 vCPUs (Intel Xeon).", "Together these used 29 vCPU-minutes."]}}